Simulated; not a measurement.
{"material": "amorphous Pb₅₀Ta₅₀ oxide", "nominal_atomic_percent": {"O": 63.64, "Pb": 18.18, "Ta": 18.18}, "how_its_cells_were_made": "The learned potential PET-MAD-S 1.6 cooled 6 melts of about 99 atoms (starting temperature 4300 to 4500 K) at 94 to 99 K/ps, with its pressure corrected to DFT's, to 45% of their starting temperature, and then to 300 K in a few ps. VASP, in r²SCAN+rVV10 without spin, then relaxed each glass's atoms and volume at 0 K. Springs kept the hot anions from pairing. So fast a quench leaves more disorder than a real glass has, and the composition may really crystallise or unmix.", "cell": "Number 1 of 6. One cell's values scatter about the glass's.", "atoms_in_the_cell": {"O": 63, "Pb": 18, "Ta": 18}, "structure": {"method": "A learned potential's quench, last relaxed in r²SCAN+rVV10 by our DFT code.", "cubic_cell_side_angstrom": 11.758, "positions_angstrom": {"O": [[6.55, 8.79, 5.09], [0.99, 11.16, 2.72], [2.93, 3.18, 8.34], [9.15, 9.72, 9.85], [8.87, 1.43, 10.13], [7.79, 1.7, 7.56], [4.23, 0.88, 8.1], [2.13, 8.87, 7.27], [4.99, 6.42, 4.08], [4.13, 8.63, 9.09], [3.76, 4.26, 5.75], [9.28, 10.84, 0.95], [2.25, 6.23, 5.58], [6.17, 10.05, 2.62], [3.21, 3.97, 3.1], [6.22, 11.03, 9.27], [3.15, 5.98, 8.54], [10.26, 2.34, 6.44], [0.81, 4.53, 7.24], [0.58, 2.14, 4.91], [5.77, 6.26, 7.98], [2.69, 6.47, 2.59], [9.88, 1.69, 1.79], [4.83, 7.9, 1.62], [0.87, 1.88, 9.66], [1.86, 0.82, 7.09], [6.7, 8.74, 8.24], [10.9, 8.9, 0.11], [6.12, 7.38, 10.45], [1.07, 6.74, 0.59], [8.64, 6.24, 8.59], [0.37, 8.63, 9.2], [0.96, 8.73, 4.26], [10.88, 3.43, 11.76], [11.26, 11.3, 5.55], [3.77, 11.36, 1.99], [3.77, 6.39, 11.37], [2.22, 11.07, 9.29], [4.83, 1.27, 5.52], [8.63, 7.65, 0.6], [3.54, 1.42, 10.7], [7.46, 6.28, 5.79], [2.12, 8.43, 10.91], [5.46, 4.51, 10.13], [2.64, 11.12, 4.95], [10.04, 3.65, 8.91], [9.47, 3.41, 3.76], [10.84, 6.32, 10.43], [0.1, 4.29, 2.58], [8.77, 8.38, 6.58], [4.45, 10.06, 11.26], [9.51, 6.42, 4.24], [4.75, 10.36, 6.68], [1.67, 1.91, 1.56], [2.39, 9.11, 1.73], [6.9, 9.66, 11.62], [10.71, 0.5, 8.09], [3.87, 8.92, 4.1], [6.07, 0.59, 0.55], [9.13, 5.0, 1.54], [7.27, 7.45, 3.06], [9.48, 9.14, 3.81], [7.11, 3.24, 5.27]], "Pb": [[8.52, 1.69, 4.9], [10.39, 6.94, 2.17], [1.96, 11.71, 0.57], [1.93, 4.02, 1.13], [7.5, 4.86, 3.84], [11.2, 4.2, 5.08], [0.54, 7.64, 6.11], [6.96, 10.67, 7.06], [0.39, 4.09, 9.78], [6.72, 6.48, 0.87], [5.96, 1.45, 10.2], [8.96, 5.01, 10.45], [10.55, 0.93, 11.54], [4.28, 8.1, 6.54], [10.43, 11.22, 3.12], [10.36, 9.82, 7.99], [2.56, 1.71, 3.58], [5.73, 3.0, 6.91]], "Ta": [[10.29, 3.54, 1.84], [5.31, 10.8, 1.08], [3.72, 0.13, 6.38], [8.87, 9.42, 11.66], [0.17, 7.71, 10.95], [7.47, 7.05, 7.5], [2.29, 9.25, 9.13], [3.38, 5.52, 4.14], [2.16, 9.89, 3.52], [5.59, 8.43, 3.43], [5.79, 9.35, 10.0], [2.59, 1.36, 9.13], [2.91, 7.47, 0.97], [0.05, 1.03, 6.36], [4.8, 6.09, 9.72], [9.42, 1.92, 8.41], [8.43, 7.94, 4.68], [2.63, 4.68, 7.26]]}}, "density": {"method": "The volume that VASP's r²SCAN+rVV10 gave after the learned potential's quench.", "known_error": "It was 4% from the measured density (root mean square) in 45 oxide glasses and dense films.", "g_per_cm3": 8.17}, "thermal_conductivity": {"method": "Calculated by the harmonic theory of Allen and Feldman, in r²SCAN+rVV10 without spin, by our plane-wave PAW DFT code. That relaxed the cell's atoms again at its volume, to 0.003 eV/Å, and found its force constants by perturbation theory, at 500 eV and Γ. They were interpolated to 4×4×4 wavevectors, with the long-ranged forces of the Born charges. A mode's diffusivity sums its couplings to the others by the heat flux, and we gave that sum's delta function a Gaussian's standard deviation of 0.83 meV, which is four spacings of the lower half of the modes. The modes have Bose–Einstein statistics, and the structure is frozen at every temperature. Anharmonicity, the long free paths of sound waves, any electrons' heat and a film's interfaces are left out.", "known_error": "It usually reads low, and it failed its check on films. For about 55 bulk oxide glasses at room temperature, it gave a median 0.8 of the measured value, and 0.65 to 1.1 for eight in ten. About a quarter of those were measured as diffusivities, which we multiplied by our own heat capacities. For 19 oxide and nitride films the median was 0.8 too, but that range was 0.5 to 1.6, and it predicted the changes between one laboratory's films no better than assuming none. In–Zn and In–Ga–Zn oxides read 0.45 to 0.75, and no oxide of Hf or Zr could be checked. Other temperatures are nearly unchecked, and the cold values can be much lower still, as Si₃N₄'s was at 100 K.", "at_300_k_w_per_m_k": 0.479, "along_x_y_and_z_at_300_k_w_per_m_k": [0.422, 0.443, 0.574], "by_temperature_w_per_m_k": {"100 K": 0.273, "150 K": 0.351, "200 K": 0.407, "250 K": 0.449, "300 K": 0.479, "400 K": 0.519, "500 K": 0.541, "600 K": 0.555}}, "dielectric_response": {"method": "Perturbation theory in r²SCAN+rVV10 by our DFT code, on a shifted 2×2×2 mesh, with the ions' part from the harmonic modes at Γ. One soft mode can dominate that part in a cell.", "known_error": "These weren't themselves checked against measurements. In 356 oxide cells both constants were a median 2% above those of a method in VASP, whose static constant erred by about 25% against measured oxides. That one was 1.6 to 1.8 times too high for five of nine films with much La or Zr, and only 0.4 to 0.6 of the four highest measured constants, those of Nb₂O₅, SrTa₂O₆, LaLuO₃ and a bismuth borate.", "electronic_dielectric_constant": 4.53, "static_dielectric_constant": 21.4, "mean_born_charges_e": {"O": -2.52, "Pb": 3.19, "Ta": 5.62}}, "run_times": ["r²SCAN+rVV10 relaxation, perturbation theory with a field and Allen–Feldman sums in our DFT code (99 atoms): 674 s on 16 vCPUs (AMD EPYC)."]}